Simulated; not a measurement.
{"formula": "Ca2Cu3O5", "space_group": "Immm", "property": "band gap", "method": {"name": "HSE06, without phonons or spin–orbit coupling", "program": "dft", "known_error": "In our tests on nine magnetic oxides of copper, HSE06's gap was always wider than the measured one, by 1.4 eV on average."}, "notes": ["Whether the gap is direct is judged in the zone of the magnetic cell, which is twice as large as the crystal's primitive cell and folds its bands.", "Excitations within a partly filled d shell can absorb light far below this gap.", "The remaining notes are on the crystal's structure and ground state.", "r²SCAN can choose the wrong magnetic order, or give one to a crystal that really has none."], "caution": "The crystal's structure or ground state is in some doubt; see the notes after the results.", "values": {"band_gap_eV": 2.59, "gap_type": "indirect", "least_direct_gap_eV": 3.06, "sizes_of_the_largest_moments_within_atomic_spheres_μB": {"Cu": 0.7}}, "structure": {"cell": {"a": 3.154, "b": 3.844, "c": 18.49}, "sites": [["Ca", "4i", 0, 0, 0.3965], ["Cu", "2a", 0, 0, 0], ["Cu", "4i", 0, 0, 0.2087], ["O", "2d", 0.5, 0, 0.5], ["O", "4i", 0, 0, 0.1031], ["O", "4j", 0.5, 0, 0.2904]], "relaxed_in": "r²SCAN", "starting_structure": "a calculated one from the Open Quantum Materials Database"}, "ground_state": {"method": "r²SCAN", "program": "dft", "energy_above_hull_meV_per_atom": 62, "band_gap_eV": 0.55, "magnetic_order": "antiferromagnetic"}, "notes_on_the_results": {"notes": ["The remaining notes are on the crystal's structure and ground state.", "Another structure of this formula, one built by analogy in space group Cmmm, lies 34 meV per atom below the crystal."]}, "run_times": {"this_property": ["HSE06 single point with band energies (20 atoms, 40 k-points, bands at 5 k-points, spin-polarised): 51 s on 16 vCPUs (AMD EPYC)."]}}